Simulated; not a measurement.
{"step": "AlH(CH3)2* → Al(CH3)2* + H*", "covered_by": "F*, 12 in the cell, or 11.9 a nm²", "face": "RhAl(110)", "about": "Part of a network of reactions for the thermal atomic layer deposition of RhAl on itself. The slab was cut from the crystal at rev-vdW-DF2's lattice (a = 2.990 Å), and is 6.4 Å thick, with its lowest 50% of atoms held and Al and Rh outermost. In rev-vdW-DF2 it had the lowest surface energy of 8 endings of 5 low-index faces that aren't polar, each in its smallest cell, at chemical potentials midway between those of the film's equilibria with its two neighbouring solids. In rev-vdW-DF2's tests of this slab with Cl, CO and an adatom, a finer k-mesh than the energies' moved an energy of adsorption by up to 0.04 eV (2.3%), a wider cell (where the site was the same) by 0.009 eV (0.5%), and more held layers by 0.06 eV (3.7%), where the percentages are of those energies' mean size.", "method": "Plane-wave PAW DFT in our DFT code. rev-vdW-DF2 made the structures and vibrations, from starts that learned potentials proposed, and r²SCAN+rVV10, optB88-vdW and RPBE are single points on those structures. optB88-vdW is close kin to rev-vdW-DF2, so their agreement shows little. RPBE has no dispersion, so it binds large fragments too weakly, to the slab and to each other. A star marks what is adsorbed. Energies are electronic, with no zero-point energy unless they say so. PET-MAD ran with D3 dispersion. The slab is Al32Rh32, with its lowest 32 atoms held, in a cell of 1.01 nm² by 25 Å, with a dipole correction. Its k-mesh is 2×2 shifted for structures and 3×3 for energies, which are extrapolated from a Gaussian smearing of 0.2 eV. Each energy had a search for lower electronic states. rev-vdW-DF2's also tested for a magnet, and the other methods have spin only where it found one. In a bond or a structure the slab's atoms are marked (s) and the layer's (l), and z is from the slab's highest atom under the layer alone. Atoms count as bonded within 1.22 times the sum of their covalent radii plus 0.1 Å, and hollows of different stacking aren't told apart. Wavenumbers are with the slab held still, so by the reduced mass the stretch of a bond to one of its atoms is too low, by up to about half where that atom is much the lighter. The layer is held still too, so the stretch of a heavy atom's bond to one of its light atoms can be several times too low. The layer's copies are spectators, and whatever the equation names is added to them. Every structure has that same count, which stay whole on the slab but are arranged anew, and its energy is taken against the layer alone, as its own search arranged it, which needn't be the lowest way. What is added can squeeze the spectators into the rest of a small cell, which can cost more than on a wide face at this coverage. Only a metal atom that is added, bare or in a complex, may bond to spectators, and not if one of its ligands is their like. Any other bond to one counts as another species, and so as another step. Whether such a layer would form, or last at a process's temperature, isn't tested here. Each reactant and product is at its lowest found, in a cell of its own with the whole layer. But AlH(CH3)2* was sought by landing the free molecule, so a lower form may lie behind a barrier. A path may pass through such a form, and the values still count from the given one.", "the_layer_alone_in_rev-vdW-DF2": {"copies_by_their_bonds": {"F to 2 Al": 6, "F to 1 Al and 1 Rh": 4, "F to 1 Al": 2}, "it_rebuilds_the_face": "It moves atoms of the slab by up to about 1.8 Å."}, "search": "The learned potential PET-MAD began 18 scans and 40 guesses with the bonds half made, tried tops in 64 further arrangements of the spectators, and refined the lowest. A further search put DFT's top on the clean face among the spectators. DFT tried only the lowest few paths, and a lower one may exist. Moves between sites, of the spectators too, are taken to be faster than the step.", "known_errors": ["Against 15 barriers of small molecules on Ru, Rh, Ir and NiAl, derived from measurements (three are those of functionals that match molecular beams, one of them RPBE), the mean absolute error was 0.41 eV (46% of the mean size) in rev-vdW-DF2, 0.50 (55%) in r²SCAN+rVV10, 0.35 (39%) in optB88-vdW and 0.16 (18%) in RPBE. On average rev-vdW-DF2 put the 7 from the gas 0.56 eV (77%) too low, the 5 splittings on the surface 0.29 eV (31%) too low and the 3 recombinations 0.28 eV (22%) too high. In rev-vdW-DF2, 29 differences between them of over 0.2 eV (0.87 on average) were 58% off, and 86% had the right sign. So rev-vdW-DF2 missed our pass mark (0.2 eV and 25%, with differences under 50% off and 85% right in sign). RPBE met it. Trends between faces are barely tested. No measured case had a halogen, a precursor or a large ligand, or was on Mo or a silicide.", "In all 26 whole reactions that were checked against tabulated enthalpies (of metal halides, carbonyls and RuO₄), all four methods put the way from the gaseous precursor to the film too far uphill, by a mean 1.6 to 1.9 eV a molecule (47% to 57% of the mean size). Their spread doesn't show this error, and how it's shared among the steps is unknown.", "That check is of clean faces. Among spectators only two values were checked, water's binding among O on Ru and CO's barrier to burning among O on Rh (with 0.44 of a layer, against the measured 0.5), and the mean absolute error was 0.18 eV (20% of the mean size) in rev-vdW-DF2, 0.33 (37%) in r²SCAN+rVV10, 0.18 (21%) in optB88-vdW and 0.27 (30%) in RPBE. These are too few for a pass.", "A lower arrangement may exist. A fragment that is no step's reactant has seldom had such a start.", "Of 161 random states and tops on covered faces, a search twice as long from another seed found one lower by over 0.1 eV for 29 (18%), by 1.12 eV at most, and only a higher one for 25. It found one for 1 of the 2 that had none.", "In 14 random cases with no spin in the narrower cells, VASP's r²SCAN+rVV10 gave the saddles' heights over their two ends within 0.008 eV of this program's on average (1.0% of their mean size), and 0.04 eV at worst."], "outcome": "The top is a saddle that was converged on DFT's forces, with a negative curvature along its mode. DFT relaxations from its two sides gave the structures before and after it. Those could stop at 0.05 eV/Å, so either may be a shelf and no true minimum.", "top_above_the_reactants_eV": {"covered": {"rev-vdW-DF2": 0.12, "r²SCAN+rVV10": 0.08, "optB88-vdW": 0.13, "RPBE": 0.02, "range": "0.11 eV, of values near zero (0.05 eV without RPBE)"}, "clean": {"rev-vdW-DF2": 0.05, "r²SCAN+rVV10": 0.05, "optB88-vdW": 0.06, "RPBE": 0.04}}, "top_above_the_free_molecule_eV": {"covered": {"rev-vdW-DF2": -2.98, "r²SCAN+rVV10": -3.52, "optB88-vdW": -2.88, "RPBE": -1.78, "range": "1.74 eV, 62% of their mean size (0.64 eV without RPBE)", "signs": "agree"}, "clean": {"rev-vdW-DF2": -2.38, "r²SCAN+rVV10": -2.67, "optB88-vdW": -2.3, "RPBE": -1.65}}, "top_above_the_products_eV": {"covered": {"rev-vdW-DF2": 0.54, "r²SCAN+rVV10": 0.35, "optB88-vdW": 0.63, "RPBE": 0.86, "range": "0.51 eV, 86% of their mean size (0.28 eV without RPBE)"}, "clean": {"rev-vdW-DF2": 0.03, "r²SCAN+rVV10": 0.11, "optB88-vdW": -0.06, "RPBE": -0.09}}, "reaction_energy_eV": {"covered": {"rev-vdW-DF2": -0.42, "r²SCAN+rVV10": -0.27, "optB88-vdW": -0.5, "RPBE": -0.84, "range": "0.57 eV, 112% of their mean size (0.23 eV without RPBE)", "signs": "agree"}, "clean": {"rev-vdW-DF2": 0.02, "r²SCAN+rVV10": -0.07, "optB88-vdW": 0.12, "RPBE": 0.13}}, "rise_of_the_top_from_the_clean_face_eV": {"rev-vdW-DF2": -0.6, "r²SCAN+rVV10": -0.85, "optB88-vdW": -0.57, "RPBE": -0.13, "range": "0.72 eV, 134% of their mean size (0.28 eV without RPBE)", "signs": "agree"}, "entrance": "PET-MAD pressed the molecule through the layer onto the slab and lifted it off in several ways, and DFT relaxed only the highest point of the lowest one or two, with the height of its centre held and springs that keep its bonds from stretching far, which can raise it. A point whose layer then moved by over 0.8 Å is passed over, so the easiest way in may be lower. It lay 3.8 Å from the slab, and at -0.58 eV against the free molecule in rev-vdW-DF2. So no clear barrier over the gas was seen, but the potential may hide one further in. In rev-vdW-DF2 it takes 0.6 eV/Å to hold it there, so it's on a steep slope, and the top lies elsewhere. The layer moved by up to 0.6 Å in that relaxation, so a point further in may lie higher.", "rates": {"about": "By transition-state theory, at kT/h over the highest in free energy of the top and the two sides, with no tunnelling, diffusion or count of equivalent paths. Where two fragments meet, a constant is per site, and is to be multiplied by both coverages. The adsorbate's atoms vibrate harmonically on a rigid slab, with imaginary modes and those under 50 cm⁻¹ raised to that, which understates the entropy of what is loosely bound. They leave out the layer's own vibrations and the entropy of its arrangements.", "°C": [200, 300, 400], "forward": {"rev-vdW-DF2_zero_point_change_to_the_top_eV": -0.06, "rev-vdW-DF2_prefactor_over_the_top_at_300_°C_per_s": "1.3e+13", "log10_rate_constant_per_s": {"rev-vdW-DF2": [12.4, 12.6, 12.7], "r²SCAN+rVV10": [12.8, 12.9, 13.0], "optB88-vdW": [12.3, 12.5, 12.7], "RPBE": [13.0, 13.1, 13.1], "range": [0.7, 0.6, 0.4], "range_without_RPBE": [0.5, 0.4, 0.3]}}, "backward": {"rev-vdW-DF2_zero_point_change_to_the_top_eV": -0.01, "rev-vdW-DF2_prefactor_over_the_top_at_300_°C_per_s": "1.1e+12", "log10_rate_constant_per_s": {"rev-vdW-DF2": [6.3, 7.4, 8.1], "r²SCAN+rVV10": [8.3, 9.0, 9.5], "optB88-vdW": [5.4, 6.6, 7.4], "RPBE": [2.4, 4.2, 5.4], "range": [5.9, 4.8, 4.1], "range_without_RPBE": [2.9, 2.4, 2.1]}}, "from_the_gas": {"about": "Of an ideal gas that is trapped at every collision, and then either leaves or takes this step, on 15 sites a nm². It assumes a free way to where the path begins, which may be a ready hole in the layer, so the real chance may be orders of magnitude lower.", "collisions_per_site_and_s_at_10_Pa": [11000.0, 9600.0, 8900.0], "log10_chance_per_collision_if_the_way_in_is_free": {"rev-vdW-DF2": [0.0, 0.0, 0.0], "r²SCAN+rVV10": [0.0, 0.0, 0.0], "optB88-vdW": [0.0, 0.0, 0.0], "RPBE": [0.0, 0.0, 0.0], "range": [0.0, 0.0, 0.0], "range_without_RPBE": [0.0, 0.0, 0.0]}}}, "in_rev-vdW-DF2": {"apart": {"AlH(CH3)2*": "Al to 2 Al and 2 Rh; C to 1 Rh; H to 1 Rh; Al to a spectator's F (×2)", "Al(CH3)2*": "no bond to the slab; Al to a spectator's F (×2)", "H*": "H to 2 Rh"}, "along_the_path": {"before": {"eV_against_the_top_on_the_structures_mesh": -0.07, "parting_Al1–H10_Å": 2.01, "bonded": "Al to 2 Al and 2 Rh; C to 1 Rh; H to 1 Rh; Al to a spectator's F"}, "top": {"eV_against_the_top_on_the_structures_mesh": 0.0, "parting_Al1–H10_Å": 2.59, "bonded": "Al to 2 Al and 2 Rh; C to 1 Rh; H to 1 Rh; Al to a spectator's F"}, "after": {"eV_against_the_top_on_the_structures_mesh": -0.06, "parting_Al1–H10_Å": 3.05, "bonded": "Al to 2 Al and 2 Rh; C to 1 Rh; H to 2 Rh; Al to a spectator's F"}}, "at_the_top": {"bonds_to_the_slab_Å": {"Al1–Rh(s)": [2.58, 2.69], "Al1–Al(s)": [2.75, 3.07], "C2–Rh(s)": [2.3], "H10–Rh(s)": [1.65]}, "own_bonds_Å": {"Al1–C2": 2.18, "Al1–C6": 1.94}, "bader_charge_e": 0.98, "bader_charges_e": {"Al1": 2.21, "C2": -0.54, "C6": -0.73}, "work_function_eV": {"the_layer_alone": 6.6, "with_it": 6.2}, "wavenumbers_cm-1": "381i 86 117 128 160 210 217 261 302 338 373 473 586 657 670 684 744 1190 1205 1383 1396 1401 1445 1749 2888 2936 2984 3016 3017 3019", "to_the_nearest_spectators_Å": ["Al1–F(l) 1.81", "H3–F(l) 2.36", "H10–F(l) 2.49"], "structure_Å": "Al1 0.00 0.00 0.49; C2 0.98 1.94 0.68; H3 1.56 2.87 0.63; H4 0.09 2.21 1.26; H5 1.64 1.28 1.28; C6 -0.98 -0.21 2.16; H7 -1.39 -1.23 2.23; H8 -0.32 -0.04 3.02; H9 -1.82 0.50 2.23; H10 -1.73 -1.69 -0.43; Al(s) 1.66 -0.92 -1.50; Al(s) -1.85 1.51 -1.44; Rh(s) 0.77 1.53 -1.58; Rh(s) -1.00 -0.93 -1.70; F(l) 1.49 -1.02 0.37; F(l) 3.72 3.26 -0.22; F(l) -4.05 -1.50 0.44"}}, "notes": ["Al(CH3)2* is bound differently on the clean face (Al to 2 Al and 2 Rh; C to 1 Rh), so the two faces' values are of unlike states.", "On the clean face, the Al–H distance is already 2.03 Å in the minimum before the saddle, which is past what counts as a bond. ", "Where a top lies below the reactants or the products, the barrier is only the rise to the higher of those."], "doubts": ["Some of these results are doubtful; see the notes after them."], "notes_on_the_results": {"doubts": ["AlH(CH3)2*, with the layer, moves an atom of the slab by about 1.74 Å, so it doesn't simply lie on the face as that was cut.", "In rev-vdW-DF2 2 of 7 starts of AlH(CH3)2* didn't stay as they were. The lowest of those became Al(CH3)2* + H*, 0.09 eV above the given state, which may be short-lived.", "On PET-MAD 15 of 112 starts of AlH(CH3)2* broke up, so it may split where it reaches the slab, as most of those starts put it in a ready hole in the layer. Its state is only the lowest that stayed whole.", "AlH(CH3)2* on the clean face is 0.44 eV higher in rev-vdW-DF2 in the lowest pose found with no bond past the usual limit.", "Al(CH3)2*, with the layer, moves an atom of the slab by about 2.33 Å, so it doesn't simply lie on the face as that was cut.", "In rev-vdW-DF2 1 of 4 starts of Al(CH3)2* didn't stay as they were. The lowest of those moved an atom of the surface by 2.9 Å, 0.19 eV below the given state, which may be short-lived.", "H*, with the layer, moves an atom of the slab by about 1.84 Å, so it doesn't simply lie on the face as that was cut.", "In rev-vdW-DF2 4 of 5 starts of H* didn't stay as they were. The lowest of those moved an atom of the surface by 2.4 Å, 0.70 eV below the given state, which may be short-lived.", "The top, with the layer, moves an atom of the slab by about 1.91 Å, so it doesn't simply lie on the face as that was cut."]}, "run_times": ["a search for a fragment's layers with the learned potential PET-MAD (84 atoms): 1,673 s on 16 vCPUs (AMD EPYC).", "anneals by molecular dynamics, and relaxations with a learned potential, and not DFT (76 atoms): 103 s on one shared H100.", "relaxations with a learned potential, and not DFT (76 atoms): 1 s on one shared H100.", "rev-vdW-DF2 relaxation of a slab in our DFT code, 5 runs (76 atoms): 71 to 117 s each on 16 vCPUs (AMD EPYC, Intel Xeon).", "rev-vdW-DF2 single point on a slab in our DFT code, with a search for lower electronic states, 6 runs (76 to 86 atoms): 27 to 624 s each on 16 vCPUs (AMD EPYC, Intel Xeon).", "a search for a fragment's poses with the learned potential PET-MAD (74 atoms): 1,242 s on 16 vCPUs (Intel Xeon).", "a search for a step's saddles with the learned potential PET-MAD, 3 runs (74 to 86 atoms): 372 to 1,355 s each on 16 vCPUs (AMD EPYC).", "a search for a fragment's poses among spectators with the learned potential PET-MAD (86 atoms): 1,153 s on 16 vCPUs (AMD EPYC).", "rev-vdW-DF2 search for a saddle and its ends in our DFT code, with the learned potential PET-MAD choosing the steps, 3 runs (86 atoms): 168 to 565 s each on 16 vCPUs (AMD EPYC).", "r²SCAN+rVV10 single point on a slab in our DFT code, with a search for lower electronic states, 3 runs (76 to 86 atoms): 99 to 151 s each on 16 vCPUs (AMD EPYC).", "optB88-vdW single point on a slab in our DFT code, with a search for lower electronic states, 3 runs (76 to 86 atoms): 38 to 60 s each on 16 vCPUs (AMD EPYC, Intel Xeon).", "RPBE single point on a slab in our DFT code, with a search for lower electronic states, 3 runs (76 to 86 atoms): 32 to 49 s each on 16 vCPUs (AMD EPYC, Intel Xeon).", "rev-vdW-DF2 force constants of an adsorbate by finite differences in our DFT code, 2 runs (86 atoms): 565 to 866 s each on 16 vCPUs (AMD EPYC, Intel Xeon)."]}